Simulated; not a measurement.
{"formula": "Ti2RuPdSb2", "space_group": "I-42d", "property": "Mössbauer parameters", "of": {"nucleus": "121Sb"}, "method": {"name": "r²SCAN", "program": "dft", "known_error": "In our tests its isomer shifts missed 16 measured ones by 0.5 mm/s on average, and its quadrupole couplings missed 83 measured ones of various elements, three of them Sb's, by 10% in the median."}, "notes": ["The parameters are for atoms at rest. Velocities are for the γ ray of 37.13 keV. The coupling is eQVzz, for the ground level's tabulated quadrupole moment Q of −543 mb (Stone, IAEA, INDC(NDS)-0833, 2021).", "The isomer shift is against InSb, from the density at the nucleus by a straight line that is fitted to the measured shifts of 16 sites. In our tests that line put InSb itself at +0.47 mm/s, and not at zero. How well it ranks similar crystals hasn't been tested.", "Spin–orbit coupling is left out, which can move the gradients at and beside Sb. In our tests it moved some heavy elements' by next to nothing, and Bi's in Bi₂Se₃ by over half.", "Where the asymmetry is near 1, the signs and Vzz's axis say little."], "caution": "The crystal's structure or ground state is in some doubt; see the notes after the results.", "structure": {"cell": {"a": 6.149, "c": 12.252}, "sites": [["Ti", "8d", 0.239, 0.25, 0.125], ["Ru", "4a", 0, 0, 0], ["Pd", "4b", 0, 0, 0.5], ["Sb", "8d", 0.7522, 0.25, 0.125]], "relaxed_in": "r²SCAN", "starting_structure": "a calculated one from the Open Quantum Materials Database"}, "values": {"sites": {"Sb": {"isomer_shift_mm_per_s": 2.51, "quadrupole_coupling_mm_per_s": 2.33, "Vzz_1e21_V_per_m2": -5.3, "asymmetry": 0.85, "Vzz_axis": "at 35° to its shortest bond (to Ru)"}}}, "ground_state": {"method": "r²SCAN", "program": "dft", "energy_above_hull_meV_per_atom": 0, "magnetic_order": "none"}, "notes_on_the_results": {"notes": ["By Löwdin's projections, Sb's valence shell holds 1.54 s and 3.75 p electrons, of which the p orbital along the axis of Vzz holds 1.25 electrons, and the two across it 1.25 each on average. These counts move charge from anions to cations, so they compare only between sites with like neighbours, and to about 0.03 electron. In our tests an imbalance of under 0.2 electron followed the gradient poorly. In a few test crystals an s electron was worth about −19 mm/s of shift, and a p electron +1.", "The remaining notes are on the crystal's structure and ground state.", "Without spin–orbit coupling, a narrow gap in r²SCAN of a compound of Sb, Te, Hg or Tl can be too wide as well as too narrow."]}, "run_times": {"this_property": ["r²SCAN single point with electric field gradients (12 atoms, 200 k-points): 21 s on 4 vCPUs (AMD EPYC).", "r²SCAN single point (12 atoms, 200 k-points): 27 s on 4 vCPUs (AMD EPYC).", "Together these used 3.2 vCPU-minutes."]}}